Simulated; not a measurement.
{"formula": "Ti3Sb2(PO4)6", "space_group": "R3", "property": "electric field gradients and quadrupole couplings", "method": {"name": "r²SCAN", "program": "dft", "known_error": "In our tests on 74 crystals, 83 quadrupole couplings of various elements lay typically 10% from the measured ones, and within 25% four times in five, though small ones can be far off."}, "notes": ["The gradients are for atoms at rest. Vzz is the tensor's principal value of largest size. A coupling is the size of eQVzz/h, for the isotope's tabulated quadrupole moment Q (Stone, IAEA, INDC(NDS)-0833, 2021). A site's number counts its element's sites in the structure's order.", "Spin–orbit coupling is left out, which can move the gradients at and beside Sb. In our tests it moved some heavy elements' by next to nothing, and Bi's in Bi₂Se₃ by over half.", "The remaining notes are on the crystal's structure and ground state.", "The gap in r²SCAN is typically 20 to 30% too narrow, by our tests."], "caution": "Some of these results are doubtful; see the notes after them.", "values": {"sites": {"Ti1": {"Vzz_1e21_V_per_m2": 1.46, "asymmetry": 0.0, "isotope": "49Ti", "quadrupole_coupling_size_MHz": 8.74, "highest_NQR_line_MHz": 1.87}, "Ti2": {"Vzz_1e21_V_per_m2": 0.57, "asymmetry": 0.0, "isotope": "49Ti", "quadrupole_coupling_size_MHz": 3.43, "highest_NQR_line_MHz": 0.735}, "Ti3": {"Vzz_1e21_V_per_m2": 0.29, "asymmetry": 0.0, "isotope": "49Ti", "quadrupole_coupling_size_MHz": 1.72, "highest_NQR_line_MHz": 0.368}, "Sb1": {"Vzz_1e21_V_per_m2": -21.6, "asymmetry": 0.0, "Vzz_axis": "along c", "isotope": "121Sb", "quadrupole_coupling_size_MHz": 283, "highest_NQR_line_MHz": 84.9}, "Sb2": {"Vzz_1e21_V_per_m2": -28.6, "asymmetry": 0.0, "Vzz_axis": "along c", "isotope": "121Sb", "quadrupole_coupling_size_MHz": 375, "highest_NQR_line_MHz": 113}, "P1": {"Vzz_1e21_V_per_m2": -4.48, "asymmetry": 0.9}, "P2": {"Vzz_1e21_V_per_m2": 2.38, "asymmetry": 0.77}, "O1": {"Vzz_1e21_V_per_m2": 8.01, "asymmetry": 0.41, "isotope": "17O", "quadrupole_coupling_size_MHz": 4.96, "highest_NQR_line_MHz": 1.44}, "O2": {"Vzz_1e21_V_per_m2": -9.4, "asymmetry": 0.83, "isotope": "17O", "quadrupole_coupling_size_MHz": 5.82, "highest_NQR_line_MHz": 1.58}, "O3": {"Vzz_1e21_V_per_m2": 9.59, "asymmetry": 0.32, "isotope": "17O", "quadrupole_coupling_size_MHz": 5.94, "highest_NQR_line_MHz": 1.75}, "O4": {"Vzz_1e21_V_per_m2": 9.17, "asymmetry": 0.14, "isotope": "17O", "quadrupole_coupling_size_MHz": 5.68, "highest_NQR_line_MHz": 1.7}, "O5": {"Vzz_1e21_V_per_m2": 12.2, "asymmetry": 0.33, "isotope": "17O", "quadrupole_coupling_size_MHz": 7.56, "highest_NQR_line_MHz": 2.22}, "O6": {"Vzz_1e21_V_per_m2": 9.62, "asymmetry": 0.12, "isotope": "17O", "quadrupole_coupling_size_MHz": 5.96, "highest_NQR_line_MHz": 1.78}, "O7": {"Vzz_1e21_V_per_m2": 9.03, "asymmetry": 0.21, "isotope": "17O", "quadrupole_coupling_size_MHz": 5.59, "highest_NQR_line_MHz": 1.66}, "O8": {"Vzz_1e21_V_per_m2": 8.52, "asymmetry": 0.2, "isotope": "17O", "quadrupole_coupling_size_MHz": 5.27, "highest_NQR_line_MHz": 1.57}}}, "structure": {"cell": {"a": 8.398, "c": 22.856}, "sites": [["Ti", "3a", 0, 0, 0], ["Ti", "3a", 0, 0, 0.2062], ["Ti", "3a", 0, 0, 0.5249], ["Sb", "3a", 0, 0, 0.3751], ["Sb", "3a", 0, 0, 0.8193], ["P", "9b", -0.0024, 0.3554, 0.9469], ["P", "9b", 0.0156, 0.7242, 0.1049], ["O", "9b", 0.0008, 0.4543, 0.0015], ["O", "9b", 0.0162, 0.8365, 0.4447], ["O", "9b", 0.052, 0.833, 0.049], ["O", "9b", 0.0502, 0.8427, 0.158], ["O", "9b", 0.0718, 0.8494, 0.7713], ["O", "9b", 0.1546, 0.4748, 0.2312], ["O", "9b", 0.1817, 0.4565, 0.621], ["O", "9b", 0.1874, 0.4502, 0.9174]], "relaxed_in": "r²SCAN", "starting_structure": "a calculated one from the Alexandria database"}, "ground_state": {"method": "r²SCAN", "program": "dft", "energy_above_hull_meV_per_atom": 70, "magnetic_order": "none"}, "notes_on_the_results": {"notes": ["By Löwdin's projections, Sb1's p orbital along the axis of Vzz holds 0.60 electrons, and the two across it 0.46 each on average; Sb2's p orbital along the axis of Vzz holds 0.74 electrons, and the two across it 0.45 each on average. These counts move charge from anions to cations, so they compare only between sites with like neighbours, and to about 0.03 electron. In our tests such counts followed large changes of a gradient, but not always those of about 10%.", "Where the asymmetry is near 1, Vzz's sign and axis say little."]}, "run_times": {"this_property": ["r²SCAN single point with electric field gradients (35 atoms, 98 k-points): 20 s on 16 vCPUs (AMD EPYC).", "r²SCAN single point (35 atoms, 98 k-points): 26 s on 16 vCPUs (AMD EPYC).", "Together these used 12 vCPU-minutes."]}}